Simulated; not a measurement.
{"formula": "SrZnCo(PO4)2", "space_group": "P-1", "property": "altermagnetism and spin splitting", "method": {"name": "r²SCAN+U (U = 2.3 eV on Co)", "program": "dft", "known_error": "Its classing of a given order agreed with a second analysis for all 137 antiferromagnets in our tests, so it is as sure as the calculated order and structure."}, "notes": ["The remaining notes are on the crystal's structure and ground state.", "In our tests on oxides, the gap in r²SCAN with a U missed measured ones by 0.5 eV on average, and was about as often too wide as too narrow.", "r²SCAN+U can choose the wrong magnetic order, or give one to a crystal that really has none."], "structure": {"cell": {"a": 5.443, "b": 6.843, "c": 9.306, "alpha": 110.42, "beta": 101.87, "gamma": 98.04}, "sites": [["Sr", "2i", 0.2428, 0.2981, 0.0498], ["Zn", "2i", 0.0114, 0.1137, 0.3586], ["Co", "2i", 0.3628, 0.6502, 0.4417], ["P", "2i", 0.1594, 0.4776, 0.6994], ["P", "2i", 0.3977, 0.922, 0.2323], ["O", "2i", 0.0067, 0.2449, 0.5837], ["O", "2i", 0.0468, 0.3852, 0.3106], ["O", "2i", 0.1992, 0.9469, 0.1014], ["O", "2i", 0.2608, 0.5034, 0.8701], ["O", "2i", 0.3275, 0.0278, 0.7865], ["O", "2i", 0.336, 0.6978, 0.2334], ["O", "2i", 0.3736, 0.0869, 0.3929], ["O", "2i", 0.3818, 0.5487, 0.6345]], "relaxed_in": "r²SCAN+U (U = 2.3 eV on Co)", "starting_structure": "a calculated one from the Materials Project"}, "values": {"is_altermagnet": false, "largest_spin_moment_within_a_sphere_μB": 2.6}, "ground_state": {"method": "r²SCAN+U", "program": "dft", "energy_above_hull_meV_per_atom": 10, "magnetic_order": "antiferromagnetic"}, "notes_on_the_results": {"notes": ["In the calculated order, spins are parallel out to 3.06 Å, and opposed in all of the Co–Co pairs at 4.48 Å and in all at 4.70 Å. The real crystal's pattern can be another.", "It isn't an altermagnet, since a translation takes one spin's atoms to the other's, which makes the two spins' bands the same at every k-point. None of the orders that were searched is one."]}}